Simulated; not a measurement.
{"formula": "Ge3N4", "space_group": "I-43d", "property": "phonon spectrum", "method": {"name": "harmonic phonons by finite displacements in r²SCAN", "program": "The DFT code for the forces and phonopy 4.13 for the interpolation, with our own scripts for the force constants and sums", "known_error": "In our tests of r²SCAN on insulators without moments, the highest optical frequency at Γ, without any longitudinal shift, was typically 1.3% from the measured one (91 crystals) and the entropy at 298 K 1.2% (62), with nine in ten within about 6 and 4%, but one soft polar mode was 30% too low."}, "notes": ["The force constants are from frozen waves at 3 distinct wavevectors, on a superlattice that is at least 11 Å across.", "The LO–TO splitting is from Born charges and ε∞ found by perturbation theory with r²SCAN.", "The optical frequencies at Γ are without the shift of the longitudinal modes.", "The sums over the modes are given whether or not the crystal survives to each temperature, and leave out anharmonicity and thermal expansion.", "An instability between the calculated wavevectors could be missed, as could a weak one to a uniform strain.", "The Debye temperature is that of a Debye spectrum with the same mean frequency, and can lie far from the usual one, which rests on the sound waves.", "The dispersion's lines are in the reciprocal axes of the conventional cell, and run from Γ up to the wave that doubles the primitive cell. A point with * is interpolated, which is least sure for the lowest branches, and can make a real mode imaginary. At ζ = 0 the longitudinal modes have their shift for that direction.", "The remaining notes are on the crystal's structure and ground state.", "A real form can lie above another if it is made at high pressure or temperature. DFT can also misrank two forms, as r²SCAN puts rutile above anatase, and hcp Co above bcc.", "The gap in r²SCAN is typically 20 to 30% too narrow, by our tests."], "caution": "The crystal's structure or ground state is in some doubt; see the notes after the results.", "structure": {"cell": {"a": 6.806}, "sites": [["Ge", "12a", 0.375, 0, 0.25], ["N", "16c", 0.2227, 0.2227, 0.2227]], "relaxed_in": "r²SCAN", "starting_structure": "a calculated one from the Alexandria database"}, "values": {"has_imaginary_modes": false, "highest_frequency_cm-1": 884, "optical_frequencies_at_gamma_cm-1": [153, 153, 153, 197, 197, 212, 212, 212, 234, 249, 249, 249, 328, 328, 328, 339, 400, 400, 400, 453, 453, 453, 477, 710, 710, 710, 732, 732, 771, 771, 771, 775, 775, 775, 832, 832, 832, 857, 857], "highest_longitudinal_frequency_at_gamma_cm-1": 884, "frequencies_at_zone_boundary_cm-1": {"N": [103, 103, 149, 149, 164, 164, 209, 209, 229, 229, 247, 247, 272, 272, 305, 305, 337, 337, 367, 367, 388, 388, 409, 409, 465, 465, 717, 717, 742, 742, 762, 762, 771, 771, 802, 802, 830, 830, 848, 848, 868, 868], "H": [198, 198, 198, 198, 198, 198, 204, 204, 204, 204, 292, 292, 302, 302, 302, 302, 302, 302, 393, 393, 393, 393, 393, 393, 394, 394, 758, 758, 758, 758, 791, 791, 791, 791, 791, 791, 841, 841, 841, 841, 841, 841]}, "dispersion_cm-1": {"(ζ, 0, 0)": {"ζ = 0": [0, 0, 0, 153, 153, 153, 197, 197, 212, 212, 212, 234, 249, 249, 288, 328, 328, 328, 339, 400, 400, 401, 453, 453, 453, 477, 710, 710, 732, 732, 769, 771, 771, 775, 775, 775, 832, 832, 832, 857, 857, 884], "ζ = 1/2*": [120, 120, 149, 149, 179, 179, 191, 217, 217, 217, 223, 277, 277, 284, 316, 316, 319, 326, 350, 363, 374, 374, 428, 441, 441, 467, 728, 728, 742, 756, 760, 760, 776, 790, 791, 791, 831, 837, 837, 856, 856, 865], "ζ = 1": [198, 198, 198, 198, 198, 198, 204, 204, 204, 204, 292, 292, 302, 302, 302, 302, 302, 302, 393, 393, 393, 393, 393, 393, 394, 394, 758, 758, 758, 758, 791, 791, 791, 791, 791, 791, 841, 841, 841, 841, 841, 841]}, "(ζ, ζ, 0)": {"ζ = 0": [0, 0, 0, 153, 153, 153, 197, 197, 212, 212, 212, 234, 249, 249, 288, 328, 328, 328, 339, 400, 400, 401, 453, 453, 453, 477, 710, 710, 732, 732, 769, 771, 771, 775, 775, 775, 832, 832, 832, 857, 857, 884], "ζ = 1/4*": [48, 85, 135, 153, 160, 172, 181, 182, 209, 225, 230, 246, 247, 283, 313, 316, 319, 338, 349, 375, 387, 393, 431, 445, 455, 477, 712, 716, 733, 741, 762, 765, 767, 775, 790, 791, 831, 834, 836, 857, 859, 879], "ζ = 1/2": [103, 103, 149, 149, 164, 164, 209, 209, 229, 229, 247, 247, 272, 272, 305, 305, 337, 337, 367, 367, 388, 388, 409, 409, 465, 465, 717, 717, 742, 742, 762, 762, 771, 771, 802, 802, 830, 830, 848, 848, 868, 868]}, "(ζ, ζ, ζ)": {"ζ = 0": [0, 0, 0, 153, 153, 153, 197, 197, 212, 212, 212, 234, 249, 249, 288, 328, 328, 328, 339, 400, 400, 401, 453, 453, 453, 477, 710, 710, 732, 732, 769, 771, 771, 775, 775, 775, 832, 832, 832, 857, 857, 884], "ζ = 1/2*": [145, 145, 145, 145, 160, 160, 165, 165, 250, 250, 250, 250, 270, 270, 315, 315, 315, 315, 369, 369, 369, 369, 449, 449, 449, 449, 721, 721, 745, 745, 753, 753, 753, 753, 818, 818, 826, 826, 858, 858, 858, 858], "ζ = 1": [198, 198, 198, 198, 198, 198, 204, 204, 204, 204, 292, 292, 302, 302, 302, 302, 302, 302, 393, 393, 393, 393, 393, 393, 394, 394, 758, 758, 758, 758, 791, 791, 791, 791, 791, 791, 841, 841, 841, 841, 841, 841]}}, "density_of_states": {"bin_width_cm-1": 50, "percent_of_modes": [0, 1, 5, 11, 9, 8, 9, 9, 5, 4, 0, 0, 0, 0, 9, 13, 10, 7]}, "mean_frequency_cm-1": 476, "mean_frequency_by_element_cm-1": {"Ge": 286, "N": 618}, "debye_temperature_of_the_mean_frequency_K": 913, "widest_gap_cm-1": 232, "branch_groups": [{"branches": 26, "range_cm-1": [0, 478], "kinetic_energy_percent": {"Ge": 65, "N": 35}}, {"branches": 10, "range_cm-1": [710, 818], "kinetic_energy_percent": {"N": 91}}, {"branches": 6, "range_cm-1": [826, 884], "kinetic_energy_percent": {"N": 95}}], "zero_point_energy_meV_per_atom": 88.5, "vibrational_free_energy_meV_per_atom": {"50 K": 88, "100 K": 88, "200 K": 82, "298 K": 70, "600 K": 3, "1000 K": -139}, "vibrational_entropy_J_per_K_mol_atoms": {"50 K": 0.5, "100 K": 2.7, "200 K": 8.7, "298 K": 14.3, "600 K": 27.9, "1000 K": 39.6}, "isochoric_heat_capacity_J_per_K_mol_atoms": {"50 K": 1.4, "100 K": 5.5, "200 K": 12.0, "298 K": 16.3, "600 K": 21.9, "1000 K": 23.7}, "isochoric_specific_heat_at_298_K_J_per_g_K": 0.416, "mean_on_site_force_constant_N_per_m": {"Ge": 461, "N": 361}, "rms_displacement_along_one_axis_at_298_K_Å": {"Ge": 0.054, "N": 0.067}, "rms_displacement_along_one_axis_at_0_K_Å": {"Ge": 0.033, "N": 0.05}}, "measured": ["Measured on Ge3N4 (Fd-3m): highest zone-centre phonon 854 cm⁻¹ (polycrystal, Raman).", "Measured on Ge3N4 (phase not stated): standard entropy 167 J/(mol K) (298 K).", "Measured on Ge3N4 (phase not stated): standard entropy 155 J/(mol K), or 22.1 J/(K·mol of atoms).", "Measured on Ge3N4 (phase not stated): standard entropy 155 J/(mol K)."], "ground_state": {"method": "r²SCAN", "program": "dft", "energy_above_hull_meV_per_atom": 58, "magnetic_order": "none"}, "notes_on_the_results": {"notes": ["The zone's boundary is listed only where a wave doubles the cell. The softest mode there has 84% of its kinetic energy on Ge and 16% on N, and moves the atoms mostly across the wavevector. Ge moves furthest.", "The remaining notes are on the crystal's structure and ground state.", "The crystal lies 58 meV per atom above another structure of this formula, one from the Materials Project in space group P31c."]}, "run_times": {"this_property": ["r²SCAN single point (14 atoms, 6×6×6 k-mesh): 12 s on 4 vCPUs (AMD EPYC).", "r²SCAN single point, 17 runs: from 10 s (14 atoms, 6×6×6 k-mesh) to 27 s (28 atoms, 108 k-points) on 16 vCPUs (AMD EPYC), summing to 6.2 min.", "r²SCAN DFPT permittivity and Born charges with their ground state (14 atoms, 5×5×5 k-mesh, further k-points of its own for the field's response): 14 s on 16 vCPUs (AMD EPYC).", "phonopy, phonon spectrum and thermal properties from given force constants (14 atoms): 2 s on 4 vCPUs (Intel Xeon).", "phonopy, phonon density of states from given force constants (14 atoms): 2 s on 4 vCPUs (Intel Xeon).", "phonopy, phonon dispersion from given force constants (14 atoms): 2 s on 4 vCPUs (Intel Xeon).", "Together these used 1.7 vCPU-hours."]}}